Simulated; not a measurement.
{"formula": "CoMnGaO4", "space_group": "P4_122", "property": "a calculation that gave no result", "of": {"calculation": "magnetocrystalline anisotropy", "settings": {"functional": "r2SCAN", "self-consistent": false}}, "method": {"name": "magnetocrystalline anisotropy, for the crystal as relaxed in r²SCAN+U (U = 2.3 eV on Co and 1.7 eV on Mn)", "program": "dft"}, "notes": ["The remaining notes are on the crystal's structure and ground state.", "In our tests on oxides, the gap in r²SCAN with a U missed measured ones by 0.5 eV on average, and was about as often too wide as too narrow.", "r²SCAN+U can choose the wrong magnetic order, or give one to a crystal that really has none."], "structure": {"cell": {"a": 5.81, "c": 8.808}, "sites": [["Co", "4c", 0.2483, 0.2483, 0.375], ["Mn", "4a", 0, 0.2523, 0], ["Ga", "4b", 0.5, 0.2508, 0], ["O", "8d", 0.0298, 0.2484, 0.752], ["O", "8d", 0.2502, 0.4804, 0.9841]], "relaxed_in": "r²SCAN+U (U = 2.3 eV on Co and 1.7 eV on Mn)", "starting_structure": "a calculated one from the Open Quantum Materials Database"}, "ground_state": {"method": "r²SCAN+U", "program": "dft", "energy_above_hull_meV_per_atom": 19, "magnetic_order": "ferrimagnetic"}, "notes_on_the_results": {"notes": ["The anisotropy is not settled, since the spins' response to spin–orbit coupling comes out unstable. An unstable response may be the method's fault, or the calculated collinear order may be no minimum."]}, "run_times": {"this_calculation": ["r²SCAN single point with force-theorem magnetic anisotropy, stopped by an error, 3 runs (28 atoms, 75 k-points, spin-polarised): 82 s to 2.4 min each on 16 vCPUs (AMD EPYC), summing to 5.4 min."]}}